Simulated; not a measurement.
{"formula": "Cs2PtCl6", "space_group": "Fm-3m", "property": "electronic permittivity and Born charges", "method": {"name": "HSE06 perturbation theory, with the ions held, on the structure from r²SCAN+rVV10", "program": "dft", "known_error": "In our tests of HSE06 on 19 crystals without moments, the electronic permittivity was typically 2% from the measured one, and at worst 35% too low."}, "notes": ["The indices and the reflectance, at normal incidence, hold well below the gap and above the vibrations, and the polarisability is by Clausius and Mossotti's relation.", "Tensors have x along a and y in the plane of a and b, and a Born tensor is that of the atom at its site's listed position, with a row for each direction of the field.", "The structure's stability wasn't tested in HSE06.", "The values leave out spin–orbit coupling.", "The remaining notes are on the crystal's structure and ground state.", "In our tests on compounds of Rh, Ir, Pd, Pt or Au with oxygen or a halogen, the gap in r²SCAN+rVV10 was typically 30 to 50% narrower than HSE06's, which may itself be too wide.", "With spin–orbit coupling a gap in r²SCAN+rVV10 is usually too narrow, so it needn't be nearer the real one than the gap without."], "structure": {"cell": {"a": 10.134}, "sites": [["Cs", "8c", 0.25, 0.25, 0.25], ["Pt", "4a", 0, 0, 0], ["Cl", "24e", 0.2307, 0, 0]], "relaxed_in": "r²SCAN+rVV10", "starting_structure": "a measured one from the Crystallography Open Database"}, "values": {"electronic_permittivity": 3.1, "refractive_index": 1.76, "principal_refractive_indices": [1.762, 1.762, 1.762], "birefringence": 0.0, "reflectance_below_the_gap": 0.076, "electronic_polarisability_Å3_per_formula_unit": 25.6, "electronic_permittivity_tensor": [[3.1, 0, 0], [0, 3.1, 0], [0, 0, 3.1]], "born_charges_e": [{"site": "Cs", "mean": 1.33}, {"site": "Pt", "mean": 1.61}, {"site": "Cl", "mean": -0.71, "tensor": [[-1.38, 0, 0], [0, -0.38, 0], [0, 0, -0.38]]}]}, "measured": ["The measured refractive index is 1.757, on a powder (Swanson et al., NBS Circular 539, 1955).", "An index that is measured with visible or near-infrared light lies above its long-wavelength limit, and the more so the nearer the light is to the gap.", "Measured: refractive index 1.757 (cubic I1_1, at 589 nm)."], "ground_state": {"method": "r²SCAN+rVV10", "program": "dft", "energy_above_hull_meV_per_atom": 0, "magnetic_order": "none"}, "run_times": {"this_property": ["HSE06 single point (9 atoms, 16 k-points): 10 s on 16 vCPUs (AMD EPYC).", "HSE06 DFPT permittivity and Born charges with their ground state (9 atoms, 16 k-points, 32-point k-mesh for the field's response in a reduced basis, 256-point k-mesh for the sum of the electric susceptibility, 2×2×2 k-mesh for the exact exchange in that response): 11 min on 16 vCPUs (AMD EPYC).", "Together these used 3.0 vCPU-hours."]}}